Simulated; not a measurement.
{"formula": "K3Ni2AsO6", "space_group": "C2/m", "property": "refractive index and optical absorption", "method": {"name": "r²SCAN+U by independent particles, moved to HSE06's gap, without excitons, local fields, phonons or spin–orbit coupling", "program": "dft", "known_error": "We have no test on magnets, and in our tests on 54 other crystals with direct gaps over 1.2 eV, it missed the refractive index measured below the gap by 3% on average."}, "notes": ["In a magnet one shift for all transitions is crude, and those within an ion's own shell, which colour many such crystals, are missing.", "The onsets share the error of HSE06's gap. In our tests on 44 magnetic insulators of 3d metals, HSE06 missed the measured gap, mostly an edge of absorption, by 0.7 eV on average, and was usually too wide.", "The remaining notes are on the crystal's structure and ground state.", "In our tests on oxides of divalent Mn or Ni, the gap in r²SCAN with a U was mostly too narrow, by up to 1.8 eV.", "r²SCAN+U can choose the wrong magnetic order, or give one to a crystal that really has none."], "values": {"refractive_index_at_long_wavelengths": 1.88, "electronic_permittivity": 3.53, "refractive_index_at_589_nm": 1.91, "refractive_index_at_589_nm_by_polarisation": {"perpendicular to the ab plane": 1.86, "along b": 1.94, "along a": 1.94}, "birefringence_at_long_wavelengths": 0.071, "birefringence_at_589_nm": 0.08, "abbe_number": 38, "onset_of_direct_absorption_at_1_per_μm_eV": 5.02, "onset_above_band_gap_eV": 0.73, "onset_of_direct_absorption_at_10_per_μm_eV": 5.17, "direct_absorption_at_589_nm_per_μm": 0, "efficiency_of_an_ideal_solar_cell_0.5_μm_thick_by_direct_absorption_percent": 0.0}, "structure": {"cell": {"a": 5.297, "b": 9.174, "c": 6.186, "beta": 106.44}, "sites": [["K", "2a", 0, 0, 0], ["K", "4g", 0, 0.324, 0], ["As", "2d", 0, 0.5, 0.5], ["Ni", "4h", 0, 0.1663, 0.5], ["O", "4i", 0.2593, 0, 0.6743], ["O", "8j", 0.2071, 0.3503, 0.6701]], "relaxed_in": "r²SCAN+U (U = 2.4 eV on Ni)", "starting_structure": "a guess, made by putting other elements into a known structure and scaling its cell"}, "ground_state": {"method": "r²SCAN+U", "program": "dft", "energy_above_hull_meV_per_atom": 194, "magnetic_order": "antiferromagnetic"}, "notes_on_the_results": {"notes": ["Every transition is moved up by 1.02 eV, which makes the least direct gap 4.29 eV, as in HSE06. That is also its band gap.", "The transition across r²SCAN+U's least direct gap is weak: its Kane energy 2|p|²/m is 0.03 eV, as a mean over polarisations. The first transition at that point whose mean Kane energy is 1 eV or more lies 0.79 eV higher.", "Direct absorption that is under 1 per μm, but can still matter in a thick piece, begins at the least direct gap of 4.29 eV.", "Some polarisation reaches 1 per μm at 4.97 eV, and at 5.13 eV all of them do, a spread of 0.16 eV. The first polarisation lies at 3° from a and the last perpendicular to the ab plane, 88° apart.", "Up to 11 eV, the mean ε₂, smoothed by 0.1 eV, has 6 peaks, of which the lowest in energy and the most prominent are 1.7 at 5.3 eV, 2.6 at 6.1 eV, 2.5 at 6.8 eV and 2.5 at 7.7 eV."]}, "run_times": {"this_property": ["HSE06 single point with band energies (24 atoms, 24 k-points, bands at 3 k-points, spin-polarised): 70 s on 16 vCPUs (Intel Xeon).", "r²SCAN+U single point with independent-particle optics (24 atoms, 147 k-points, 200 bands, k·p interpolation between the k-points, spin-polarised): 2.8 min on 16 vCPUs (Intel Xeon).", "r²SCAN+U single point with independent-particle optics (24 atoms, 147 k-points, 1 k-point for the optics, 56 empty bands, spin-polarised): 64 s on 16 vCPUs (Intel Xeon).", "Together these used 81 vCPU-minutes."]}}